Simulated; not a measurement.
{"formula": "Ba5Bi3", "space_group": "P6_3/mcm", "property": "shifts of the vibrations at Γ with pressure", "method": {"name": "harmonic modes at Γ, from force constants by displacements in r²SCAN+rVV10, in cells with 1% less and more volume, with the shape and atoms relaxed, in the same magnetic order", "program": "The DFT code, with our own scripts for the modes and their slopes", "known_error": "We haven't tested a magnet's slopes against measurement, but in 14 insulators without moments, half of 62 measured slopes, all under 10 cm⁻¹ per GPa, were met within 0.4."}, "notes": ["A Grüneisen parameter is −d ln ν/d ln V, and a slope is that times the frequency over the bulk modulus, both at zero pressure and 0 K.", "Under 50 cm⁻¹ neither a Grüneisen parameter nor a slope counts as a value, since a small error in the forces can change them much.", "In our tests, two codes' Grüneisen parameters differed by up to 0.15 for lines above 170 cm⁻¹, and mostly by up to 0.4 for those from 90 to 150, and none under 90 was compared. For a line near 90 cm⁻¹ that pressure softens fast, they were −5.9 and −4.4.", "Polar modes are taken at their transverse frequencies.", "The vibrations are calculated without spin–orbit coupling, which can shift them with such heavy atoms.", "The remaining notes are on the crystal's structure and ground state.", "Without spin–orbit coupling, the gap in r²SCAN+rVV10 of a compound of Pb, Bi or Po can be far wider than the real one, as it is in PbTe and Bi₂Te₃.", "With spin–orbit coupling a gap in r²SCAN+rVV10 is usually too narrow, so it needn't be nearer the real one than the gap without.", "r²SCAN+rVV10 can choose the wrong magnetic order, or give one to a crystal that really has none."], "caution": "Some of these results are doubtful; see the notes after them.", "values": {"highest_mode_slope_cm-1_per_GPa": 5.9, "highest_mode_gruneisen_parameter": 1.3, "least_gruneisen_parameter_of_modes_from_50_cm-1": 0.5, "modes": [{"frequency_cm-1": 15, "symmetry": "E1g", "allowed_in": "Raman", "gruneisen_parameter": null, "slope_cm-1_per_GPa": null, "kinetic_energy_and_motion": "Ba 87%"}, {"frequency_cm-1": 28, "symmetry": "A2u", "allowed_in": "infrared", "gruneisen_parameter": null, "slope_cm-1_per_GPa": null, "kinetic_energy_and_motion": "Ba 73%, Bi 27%; stretches Ba–Bi"}, {"frequency_cm-1": 39, "symmetry": "E2u", "allowed_in": "neither Raman nor infrared", "gruneisen_parameter": null, "slope_cm-1_per_GPa": null, "kinetic_energy_and_motion": "Bi 78%, Ba 22%; stretches Ba–Bi"}, {"frequency_cm-1": 47, "symmetry": "E1g", "allowed_in": "Raman", "gruneisen_parameter": null, "slope_cm-1_per_GPa": null, "kinetic_energy_and_motion": "Ba 50%, Bi 50%"}, {"frequency_cm-1": 47, "symmetry": "E2g", "allowed_in": "Raman", "gruneisen_parameter": null, "slope_cm-1_per_GPa": null, "kinetic_energy_and_motion": "Ba 61%, Bi 39%"}, {"frequency_cm-1": 49, "symmetry": "E2u", "allowed_in": "neither Raman nor infrared", "gruneisen_parameter": null, "slope_cm-1_per_GPa": null, "kinetic_energy_and_motion": "Ba 78%, Bi 22%"}, {"frequency_cm-1": 51, "symmetry": "B1u", "allowed_in": "neither Raman nor infrared", "gruneisen_parameter": 0.5, "slope_cm-1_per_GPa": 1.1, "kinetic_energy_and_motion": "Bi 60%, Ba 40%"}, {"frequency_cm-1": 51, "symmetry": "A2g", "allowed_in": "neither Raman nor infrared", "gruneisen_parameter": 0.6, "slope_cm-1_per_GPa": 1.3, "kinetic_energy_and_motion": "Bi 77%, Ba 23%"}, {"frequency_cm-1": 52, "symmetry": "E2g", "allowed_in": "Raman", "gruneisen_parameter": 1.0, "slope_cm-1_per_GPa": 2.1, "kinetic_energy_and_motion": "Ba 79%, Bi 21%"}, {"frequency_cm-1": 58, "symmetry": "B2g", "allowed_in": "neither Raman nor infrared", "gruneisen_parameter": 2.5, "slope_cm-1_per_GPa": 5.7, "kinetic_energy_and_motion": "Bi 83%, Ba 17%; stretches Ba–Bi"}, {"frequency_cm-1": 60, "symmetry": "B1g", "allowed_in": "neither Raman nor infrared", "gruneisen_parameter": 1.3, "slope_cm-1_per_GPa": 3.1, "kinetic_energy_and_motion": "Ba 100%"}, {"frequency_cm-1": 65, "symmetry": "B2g", "allowed_in": "neither Raman nor infrared", "gruneisen_parameter": 1.3, "slope_cm-1_per_GPa": 3.4, "kinetic_energy_and_motion": "Ba 83%, Bi 17%"}, {"frequency_cm-1": 66, "symmetry": "E2u", "allowed_in": "neither Raman nor infrared", "gruneisen_parameter": 1.4, "slope_cm-1_per_GPa": 3.8, "kinetic_energy_and_motion": "Ba 100%"}, {"frequency_cm-1": 67, "symmetry": "E1u", "allowed_in": "infrared", "gruneisen_parameter": 0.6, "slope_cm-1_per_GPa": 1.5, "kinetic_energy_and_motion": "Bi 50%, Ba 50%"}, {"frequency_cm-1": 68, "symmetry": "A1g", "allowed_in": "Raman", "gruneisen_parameter": 0.5, "slope_cm-1_per_GPa": 1.4, "kinetic_energy_and_motion": "Bi 75%, Ba 25%"}, {"frequency_cm-1": 68, "symmetry": "A2u", "allowed_in": "infrared", "gruneisen_parameter": 1.4, "slope_cm-1_per_GPa": 3.9, "kinetic_energy_and_motion": "Ba 75%, Bi 25%; stretches Ba–Bi"}, {"frequency_cm-1": 70, "symmetry": "E1g", "allowed_in": "Raman", "gruneisen_parameter": 2.1, "slope_cm-1_per_GPa": 5.8, "kinetic_energy_and_motion": "Ba 63%, Bi 37%; stretches Ba–Bi"}, {"frequency_cm-1": 72, "symmetry": "B2u", "allowed_in": "neither Raman nor infrared", "gruneisen_parameter": 0.8, "slope_cm-1_per_GPa": 2.4, "kinetic_energy_and_motion": "Bi 72%, Ba 28%"}, {"frequency_cm-1": 75, "symmetry": "E2g", "allowed_in": "Raman", "gruneisen_parameter": 1.3, "slope_cm-1_per_GPa": 3.9, "kinetic_energy_and_motion": "Bi 96%"}, {"frequency_cm-1": 79, "symmetry": "E1u", "allowed_in": "infrared", "gruneisen_parameter": 0.8, "slope_cm-1_per_GPa": 2.5, "kinetic_energy_and_motion": "Ba 62%, Bi 38%"}, {"frequency_cm-1": 83, "symmetry": "E1u", "allowed_in": "infrared", "gruneisen_parameter": 1.9, "slope_cm-1_per_GPa": 6.4, "kinetic_energy_and_motion": "Ba 56%, Bi 44%; stretches Ba–Bi"}, {"frequency_cm-1": 85, "symmetry": "B1u", "allowed_in": "neither Raman nor infrared", "gruneisen_parameter": 0.9, "slope_cm-1_per_GPa": 3.2, "kinetic_energy_and_motion": "Ba 65%, Bi 35%"}, {"frequency_cm-1": 85, "symmetry": "A2g", "allowed_in": "neither Raman nor infrared", "gruneisen_parameter": 0.9, "slope_cm-1_per_GPa": 3.2, "kinetic_energy_and_motion": "Ba 90%"}, {"frequency_cm-1": 87, "symmetry": "E2g", "allowed_in": "Raman", "gruneisen_parameter": 1.1, "slope_cm-1_per_GPa": 3.8, "kinetic_energy_and_motion": "Ba 69%, Bi 31%; stretches Ba–Bi"}, {"frequency_cm-1": 93, "symmetry": "A1g", "allowed_in": "Raman", "gruneisen_parameter": 0.9, "slope_cm-1_per_GPa": 3.4, "kinetic_energy_and_motion": "Ba 75%, Bi 25%"}, {"frequency_cm-1": 100, "symmetry": "B2u", "allowed_in": "neither Raman nor infrared", "gruneisen_parameter": 1.4, "slope_cm-1_per_GPa": 5.7, "kinetic_energy_and_motion": "Ba 72%, Bi 28%; stretches Ba–Bi"}, {"frequency_cm-1": 105, "symmetry": "E1u", "allowed_in": "infrared", "gruneisen_parameter": 1.2, "slope_cm-1_per_GPa": 4.9, "kinetic_energy_and_motion": "Ba 80%, Bi 20%; stretches Ba–Bi"}, {"frequency_cm-1": 111, "symmetry": "B1u", "allowed_in": "neither Raman nor infrared", "gruneisen_parameter": 0.7, "slope_cm-1_per_GPa": 3.3, "kinetic_energy_and_motion": "Ba 95%"}, {"frequency_cm-1": 112, "symmetry": "E2g", "allowed_in": "Raman", "gruneisen_parameter": 1.1, "slope_cm-1_per_GPa": 4.8, "kinetic_energy_and_motion": "Ba 86%; stretches Ba–Bi"}, {"frequency_cm-1": 112, "symmetry": "A2g", "allowed_in": "neither Raman nor infrared", "gruneisen_parameter": 1.3, "slope_cm-1_per_GPa": 5.9, "kinetic_energy_and_motion": "Ba 87%; stretches Ba–Bi"}], "bulk_modulus_GPa": 25, "percent_change_of_axes_for_1_percent_of_volume": {"a": 0.21, "c": 0.59}}, "structure": {"cell": {"a": 10.195, "c": 7.842}, "sites": [["Ba", "4d", "1/3", "2/3", 0], ["Ba", "6g", 0.2544, 0, 0.25], ["Bi", "6g", 0.6092, 0, 0.25]], "relaxed_in": "r²SCAN+rVV10", "starting_structure": "a calculated one from the Materials Project"}, "ground_state": {"method": "r²SCAN+rVV10", "program": "dft", "energy_above_hull_meV_per_atom": 0, "magnetic_order": "ferromagnetic", "kind_of_order_is_decided_in_this_method": false}, "notes_on_the_results": {"notes": ["Those differ slightly, which adds to the error of any difference between the runs, and can by itself fail a check.", "The lowest frequency is too near zero to tell whether the crystal would distort, since for such a vibration a real one under 20 cm⁻¹ can't be told from an imaginary one.", "A separate calculation of its harmonic spectrum, by frozen waves, found no imaginary mode at its own wavevectors.", "The remaining notes are on the crystal's structure and ground state.", "The magnetic order is undecided, since a rougher run with opposed spins, which are slight within the atomic spheres, ended near or below parallel spins and wasn't followed up."]}, "run_times": {"this_property": ["r²SCAN+rVV10 relaxation in a fixed cell, 5 runs (16 atoms, 80 k-points, spin-polarised): from 16 s (1 step) to 33 s (3 steps) on 16 vCPUs (AMD EPYC), summing to 1.9 min.", "r²SCAN+rVV10 finite-difference Γ-point phonons with their ground state (16 atoms, 80 k-points, spin-polarised): 6.9 min on 16 vCPUs (Intel Xeon).", "r²SCAN+rVV10 finite-difference Γ-point phonons with their ground state, 3 runs (16 atoms, 288 k-points, spin-polarised): 25 to 35 min each on 16 vCPUs, summing to 87 min.", "Together these used 26 vCPU-hours."]}}